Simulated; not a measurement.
{"formula": "Sc2AsSe", "space_group": "Pmmn", "property": "relaxed structure and formation energy", "method": {"name": "r²SCAN", "program": "dft", "known_error": "On compounds other than oxides and halides in our tests, it missed measured formation enthalpies by 0.06 eV per atom and volumes by 1.6% on average. Its competing phases and elements may have used any of our builds. Put on one zero, their energies agreed within 0.13 meV per atom in nine of ten, but about one magnetic run in fifty ended in another state."}, "notes": ["A learned potential took the relaxation's first steps, and DFT finished it. No distortion of lower symmetry was looked for, except any that an order of spins or orbitals brings, so the crystal may be unstable against one.", "The hull is built from a list of measured and predicted phases of these elements, in the same method. Most of those were relaxed by a learned potential and then loosely by DFT, which in a few left the potential's cell as it was.", "In our tests the cohesive energies of 22 transition metals missed by 0.4 eV per atom on average, and a compound carries its elements' errors in proportion.", "The states at the Fermi level are averaged over about 0.1 eV.", "A label such as Sc1 counts that element's sites, in the structure's order.", "The formation energy is relative to hcp Sc (ferromagnetic in r²SCAN, unlike the real metal; the moments lower that metal by about 40 meV per Sc atom), black As (not its usual form) and trigonal Se."], "values": {"formation_energy_eV_per_atom": -1.758, "energy_above_hull_meV_per_atom": 9, "cohesive_energy_eV_per_atom": 5.12, "band_gap_eV": 0.0, "states_at_fermi_level_per_eV_per_atom": 0.37, "unenhanced_sommerfeld_coefficient_mJ_per_K2_per_mol_of_atoms": 0.87, "density_g_per_cm3": 4.94, "volume_Å3_per_atom": 20.49, "magnetic_order": "none", "dimensions_of_bonding": 3, "is_polar": false, "nearest_neighbours_Å": {"Sc–As": 2.66, "Sc–Se": 2.73}, "neighbours": {"Sc1": "4 As (2 at 2.69 and 2 at 2.73 Å), 2 Se at 2.81 Å and 11 Sc at 3.69 to 3.87 Å [ScAs₄Se₂ octahedron]", "Sc2": "2 As at 2.66 Å, 4 Se (2 at 2.73 and 2 at 2.80 Å) and 1 Sc at 3.69 Å [ScAs₂Se₄ octahedron]", "As": "6 Sc (2 at 2.66, 2 at 2.69 and 2 at 2.73 Å)", "Se": "6 Sc (2 at 2.73, 2 at 2.80 and 2 at 2.81 Å)"}, "lowest_mixture_of_other_formulas": [{"formula": "Sc3AsSe2", "space_group": "C2/m", "share_of_atoms": 0.5, "formation_energy_eV_per_atom": -1.786, "structure_is_by_analogy": true}, {"formula": "Sc3As2Se", "space_group": "Immm", "share_of_atoms": 0.5, "formation_energy_eV_per_atom": -1.724, "structure_is_from": "OQMD"}], "energy_above_that_mixture_meV_per_atom": -3}, "structure": {"origin_choice": 2, "cell": {"a": 3.868, "b": 5.461, "c": 7.762}, "sites": [["Sc", "2a", 0.25, 0.25, 0.1156], ["Sc", "2a", 0.25, 0.25, 0.6396], ["As", "2b", 0.25, 0.75, 0.1253], ["Se", "2b", 0.25, 0.75, 0.6211]], "relaxed_in": "r²SCAN", "before_relaxation": {"source": "a calculated one from the Alexandria database", "space_group": "Pmmn", "origin_choice": 2, "cell": {"a": 3.874, "b": 5.479, "c": 7.784}, "sites": [["Sc", "2a", 0.25, 0.25, 0.1163], ["Sc", "2a", 0.25, 0.25, 0.6389], ["As", "2b", 0.25, 0.75, 0.1252], ["Se", "2b", 0.25, 0.75, 0.6213]]}}, "notes_on_the_results": {"notes": ["Through its 4 As and 2 Se, Sc1 shares edges with 12 Sc, and corners with 6 Sc (Sc–As/Se–Sc 177 to 180°). Through its 2 As and 4 Se, Sc2 shares edges with 12 Sc, and corners with 6 Sc (Sc–As/Se–Sc 174 to 180°).", "The crystal lies 9 meV per atom above another structure of this formula, one from Alexandria in space group P6_3/mmc. That structure has a formation energy of −1.767 eV per atom and 20.6 Å³ per atom, and is listed with 8 atoms in its primitive cell. On its own mesh of k-points, that structure's gap is zero in r²SCAN.", "No lower state came from starting with parallel spins."]}, "run_times": {"relaxation_and_ground_state": ["The learned potential PET-MAD, first guess at the structure, which DFT may not use (8 atoms): 9 s on 4 vCPUs (Intel Xeon).", "r²SCAN single point, 5 runs (8 atoms): from 9 s (60 k-points, spin-polarised) to 16 s (560 k-points) on 4 vCPUs (AMD EPYC), summing to 63 s.", "r²SCAN relaxation (8 atoms, 240 k-points, 5 steps): 8 s on 16 vCPUs (AMD EPYC).", "r²SCAN single point with band energies (8 atoms, 280 k-points, bands at 250 k-points): 9 s on 16 vCPUs (AMD EPYC).", "Together these used 9.3 vCPU-minutes."]}}